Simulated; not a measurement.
{"formula": "Mg2AsI", "space_group": "R-3m", "property": "effective masses", "method": {"name": "r²SCAN+rVV10 without spin–orbit coupling or phonons, as the bare bands' conductivity masses, averaged over each edge's carriers at 300 K", "program": "The DFT code and BoltzTraP2 26.3.1", "known_error": "In our tests against HSE06 with spin–orbit coupling, r²SCAN's mean masses were 8% off for the electrons of 12 semiconductors and 13% off for the holes of nine, which were mostly too light."}, "notes": ["A carrier's mass is the harmonic mean over directions.", "The distance to the next band is the least at one k-point, among the states within 0.1 eV of the edge.", "Spin–orbit coupling on its heavy atoms can change the masses markedly.", "Spin–orbit coupling splits a degenerate valence top, and can make the holes' density-of-states mass lighter.", "Coordinates of k are in the reciprocal axes of the conventional cell."], "caution": "The crystal's structure or ground state is in some doubt; see the notes after the results.", "structure": {"cell": {"a": 4.076, "c": 20.617}, "sites": [["Mg", "6c", 0, 0, 0.2744], ["As", "3a", 0, 0, 0], ["I", "3b", 0, 0, 0.5]], "relaxed_in": "r²SCAN+rVV10", "starting_structure": "a calculated one from the Alexandria database"}, "values": {"electron_mass_mₑ": 0.28, "electron_masses_by_direction_mₑ": {"in the ab plane": 0.29, "along c": 0.26}, "electron_density_of_states_mass_mₑ": 0.6, "effective_density_of_conduction_states_at_300_K_per_cm3": 1.2e+19, "conduction_bottom_at": "zone-boundary point k = (0, 0.5, 1)", "distance_to_the_next_conduction_band_eV": 1.68, "hole_mass_mₑ": 0.68, "hole_masses_by_direction_mₑ": {"in the ab plane": 0.46, "along c": 16}, "hole_density_of_states_mass_mₑ": 2.1, "effective_density_of_valence_states_at_300_K_per_cm3": 7.6e+19, "valence_top_at": "Γ", "distance_to_the_next_valence_band_eV": 0.0}, "ground_state": {"method": "r²SCAN+rVV10", "program": "dft", "energy_above_hull_meV_per_atom": 68, "magnetic_order": "none"}, "notes_on_the_results": {"notes": ["Two bands meet at the valence top, to within 5 meV.", "The remaining notes are on the crystal's structure and ground state.", "At its size, the gap in r²SCAN+rVV10 is typically 20 to 40% too narrow, by our tests, and can be under half the real one."]}, "run_times": {"this_property": ["r²SCAN+rVV10 single point with band energies, 6 runs (4 atoms, 108 k-points): from 5 s (bands at 58 k-points) to 14 s (bands at 320 k-points) on 4 vCPUs (Intel Xeon), summing to 59 s.", "BoltzTraP2, band interpolation and Boltzmann transport (4 atoms, 3 bands, 699 irreducible k-points): 32 s on 4 vCPUs (AMD EPYC).", "Together these used 6.1 vCPU-minutes."]}}